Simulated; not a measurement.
{"formula": "CrPdAu6", "space_group": "P4/mmm", "property": "Mössbauer parameters", "of": {"nucleus": "197Au"}, "method": {"name": "r²SCAN", "program": "dft", "known_error": "Those of linear gold(I) were 11 to 38% too small, and those of square-planar gold(III) up to 1.9 mm/s off, most of all where the measured one is near zero. These runs use the DFT code's usual PAW data, as the ground state did."}, "notes": ["The hyperfine field rests on the calculated magnetic order, leaves out its orbital and dipolar parts, which can be as large, and isn't given as a value. It has hardly been tested at this nucleus, and may be several times off.", "Spin–orbit coupling is left out, which can move the gradients at and beside Au. In our tests it moved some heavy elements' by next to nothing, and Bi's in Bi₂Se₃ by over half.", "The gradients are those of the magnetic state, whose order, uneven filling of the orbitals or slight distortion can give a site a gradient or an asymmetry that the structure's symmetry forbids.", "Where the asymmetry is near 1, the signs and Vzz's axis say little.", "The remaining notes are on the crystal's structure and ground state.", "r²SCAN puts the magnetic metals Cr, Fe and Co too low in energy beside many of their compounds, so one that has been made can seem unstable, most of all where that element is among its competing phases.", "r²SCAN can give a metal moments that are too large, or that the real one lacks, and can choose the wrong order."], "caution": "Some of these results are doubtful; see the notes after them.", "structure": {"cell": {"a": 4.082, "c": 8.143}, "sites": [["Cr", "1a", 0, 0, 0], ["Pd", "1b", 0, 0, 0.5], ["Au", "1c", 0.5, 0.5, 0], ["Au", "1d", 0.5, 0.5, 0.5], ["Au", "4i", 0, 0.5, 0.2496]], "relaxed_in": "r²SCAN", "starting_structure": "a calculated one from the Alexandria database"}, "values": {"sites": {"Au1": {"isomer_shift_mm_per_s": null, "quadrupole_splitting_mm_per_s": -0.5, "Vzz_1e21_V_per_m2": -4.67, "asymmetry": 0, "Vzz_axis": "along c", "contact_hyperfine_field_T": null}, "Au2": {"isomer_shift_mm_per_s": null, "quadrupole_splitting_mm_per_s": 0.46, "Vzz_1e21_V_per_m2": 4.31, "asymmetry": 0, "Vzz_axis": "along c", "contact_hyperfine_field_T": null}, "Au3": {"isomer_shift_mm_per_s": null, "quadrupole_splitting_mm_per_s": 0.08, "Vzz_1e21_V_per_m2": 0.67, "asymmetry": 0.88, "Vzz_axis": "at right angles to c", "contact_hyperfine_field_T": null}}}, "ground_state": {"method": "r²SCAN", "program": "dft", "energy_above_hull_meV_per_atom": 14, "magnetic_order": "antiferromagnetic"}, "notes_on_the_results": {"notes": ["The parameters are for atoms at rest. Velocities are for the γ ray of 77.3 keV. The splitting has the sign of eQVzz, for the ground level's tabulated quadrupole moment Q of +547 mb (Stone, IAEA, INDC(NDS)-0833, 2021). A site's number counts its element's sites in the structure's order.", "At Au1 the isomer shift comes out as +0.88 mm/s.", "At Au1 the calculation gives a contact hyperfine field of zero.", "At Au2 the isomer shift comes out as −0.18 mm/s.", "At Au2 the calculation gives a contact hyperfine field of zero.", "At Au3 the isomer shift comes out as +0.37 mm/s.", "At Au3, a coarser mesh of k-points changes the quadrupole splitting by 0.02 mm/s.", "At Au3 the calculation gives a contact hyperfine field of zero.", "By Löwdin's projections in the DFT code, Au1's d orbitals hold 9.74 electrons, and dxy + dx²−y² − (dxz + dyz)/2 − dz² is −0.01, with z along the axis of Vzz; Au2's d orbitals hold 9.76 electrons, and dxy + dx²−y² − (dxz + dyz)/2 − dz² is +0.01, with z along the axis of Vzz; Au3's d orbitals hold 9.75 electrons, and dxy + dx²−y² − (dxz + dyz)/2 − dz² is 0.00, with z along the axis of Vzz. These counts move charge from anions to cations, so they compare only between sites with like neighbours, and to about 0.03 electron. A positive imbalance makes Vzz more positive, but uneven p orbitals, which aren't counted, often outweigh it.", "The isomer shift is against a source in Pt, from the density at the nucleus by a straight line that is fitted to the measured shifts of 12 sites. It misses those by nearly a fifth of their range, so the shift isn't given as a value."]}, "run_times": {"this_property": ["r²SCAN single point with electric field gradients (16 atoms, 800 k-points, spin-polarised): 60 s on 16 vCPUs (Intel Xeon).", "r²SCAN single point with electric field gradients on a coarser k-mesh as a check (16 atoms, 392 k-points, spin-polarised): 2.2 min on 4 vCPUs (Intel Xeon).", "r²SCAN single point (16 atoms, 400 k-points, spin-polarised): 47 s on 16 vCPUs (AMD EPYC).", "Together these used 37 vCPU-minutes."]}}